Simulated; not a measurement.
{"formula": "InGaP2", "space_group": "I-42d", "property": "surface energy and band edges", "of": {"face": "(0 0 1)", "terminations": ["InGa, with 2 P at 1.41 Å beneath it as cut", "2 P, with InGa at 1.41 Å beneath it as cut"]}, "method": {"name": "r²SCAN on a slab", "program": "dft"}, "notes": ["The cut breaks 6.2 Ga–P (2.37 Å) and 6.2 In–P (2.55 Å) bonds per nm², for the two new faces together.", "The slab's two sides differ, so its energy and stress are their means, and any pair of numbers is in the order of the terminations.", "The slab is bare and stoichiometric. A learned potential (PET-OMat) chose its cut.", "The remaining notes are on the crystal's structure and ground state.", "The gap in r²SCAN is typically 20 to 30% too narrow, by our tests."], "caution": "Some of these results are doubtful; see the notes after them.", "values": {"mean_surface_energy_J_per_m2": null, "ionisation_energy_eV": null, "electron_affinity_eV": null}, "structure": {"cell": {"a": 5.69, "c": 11.279}, "sites": [["In", "4a", 0, 0, 0], ["Ga", "4b", 0, 0, 0.5], ["P", "8d", 0.2771, 0.25, 0.125]], "relaxed_in": "r²SCAN", "starting_structure": "a calculated one from the Alexandria database", "slab": {"atoms": 64, "thickness_A": 22.6, "surface_cell": {"a": 8.05, "b": 8.05, "gamma": 90.0}}}, "ground_state": {"method": "r²SCAN", "program": "dft", "energy_above_hull_meV_per_atom": 12, "magnetic_order": "none"}, "notes_on_the_results": {"notes": ["As cut, the slab has an electric field inside, from a polar cut or from charge that passes between its sides, and it wasn't relaxed. Another termination of this face needn't have one. Such a field tilts a slab's levels, and makes its energy depend on its thickness. So its figures are unreliable, and none is given as a value.", "The remaining notes are on the crystal's structure and ground state.", "Learned potentials relaxed some other structures of this formula and put them higher, and DFT didn't calculate them, so one may still be lower."], "on_the_method": {"known_error": "None applies, since it gives no value."}}, "run_times": {"this_property": ["The learned potential PET-OMat, first guess at the structure, which DFT may not use (8 atoms): 7 s on 4 vCPUs (AMD EPYC).", "The learned potential PET-OMat, screening and relaxations of candidate slabs, 4 runs (at most 128 atoms): from 57 s (1 face) to 6.8 min (13 faces) on 16 vCPUs (AMD EPYC), summing to 10 min.", "r²SCAN relaxation in a fixed cell, 6 runs (cell with vacuum): from 16 s (24 atoms, 9 k-points, 5 steps) to 44 s (64 atoms, 6 k-points, 6 steps) on 16 vCPUs, summing to 3.2 min.", "r²SCAN single point, 8 runs: from 8 s (8 atoms, 54 k-points) to 32 s (48 atoms, 4 k-points, cell with vacuum) on 4 vCPUs (AMD EPYC), summing to 2.9 min.", "r²SCAN single point, 10 runs: from 17 s (40 atoms, 9 k-points, cell with vacuum) to 2.2 min (64 atoms, 49 k-points, cell with vacuum) on 16 vCPUs (AMD EPYC), summing to 7.1 min.", "r²SCAN single point with band energies, 3 runs (cell with vacuum): from 41 s (40 atoms, 9 k-points, bands at 20 k-points) to 1.7 min (64 atoms, 8 k-points, bands at 18 k-points) on 16 vCPUs (AMD EPYC), summing to 3.7 min.", "r²SCAN single point with band energies (8 atoms, 75 k-points, bands at 1 k-point): 6 s on 4 vCPUs (AMD EPYC).", "HSE06 single point with band energies (8 atoms, 75 k-points, bands at 3 k-points): 14 s on 16 vCPUs (AMD EPYC).", "HSE06 single point, 3 runs (cell with vacuum): from 92 s (24 atoms, 4 k-points) to 18 min (48 atoms, 4 k-points) on 16 vCPUs (AMD EPYC), summing to 32 min.", "Together these used 15 vCPU-hours.", "These runs were for 4 cuts of its faces together."]}}